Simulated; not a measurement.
{"formula": "CaNiAl6", "space_group": "P4/mmm", "property": "surface energy and work function", "of": {"face": "(1 0 2)", "termination": "Al, with 2 Al at 0.36 Å beneath it as cut"}, "method": {"name": "r²SCAN on a slab", "program": "dft", "known_error": "In our r²SCAN tests, work functions were 0.2 eV too low on average and up to 0.7 (37 faces of 16 crystals), and five elements' mean surface energies within 21% of measurement; compounds' are untested."}, "notes": ["The slab has no spin, so any moment that Ni would take up at the face is left out.", "The surface stress is rough: in our test on one face of a metal, it went from 0.8 to 1.9 N/m with the mesh and the thickness.", "The cut breaks 20.3 Ca–Al (3.19 to 3.58 Å), 16.2 Al–Al (2.53 to 2.93 Å) and 4.1 Ni–Al (2.47 Å) bonds per nm², for the two new faces together.", "The slab is bare and stoichiometric. A learned potential (PET-OMat) chose its cut and starting positions, from which r²SCAN relaxed it. A reconstruction may have been missed, and no other thickness was tried."], "structure": {"cell": {"a": 4.148, "c": 8.51}, "sites": [["Ca", "1a", 0, 0, 0], ["Ni", "1b", 0, 0, 0.5], ["Al", "2h", 0.5, 0.5, 0.1488], ["Al", "4i", 0, 0.5, 0.3426]], "relaxed_in": "r²SCAN", "starting_structure": "a calculated one from the Alexandria database", "slab": {"atoms": 32, "thickness_A": 11.9, "surface_cell": {"a": 4.15, "b": 11.88, "gamma": 90.0}}}, "values": {"surface_energy_J_per_m2": 1.12, "work_function_eV": 4.28, "tensile_surface_stress_averaged_over_directions_N_per_m": 0.5, "outer_atoms_move_out_from_slab_middle_A": {"Al": -0.39}}, "ground_state": {"method": "r²SCAN", "program": "dft", "energy_above_hull_meV_per_atom": 13, "magnetic_order": "none"}, "run_times": {"this_property": ["The learned potential PET-OMat, first guess at the structure, which DFT may not use (8 atoms): 7 s on 4 vCPUs (AMD EPYC).", "The learned potential PET-OMat, screening and relaxations of candidate slabs, 3 runs (at most 112 atoms): from 37 s (1 face) to 5.5 min (12 faces) on 16 vCPUs, summing to 7.0 min.", "r²SCAN relaxation in a fixed cell, 3 runs (cell with vacuum): from 38 s (32 atoms, 45 k-points, 5 steps) to 66 s (32 atoms, 36 k-points, 5 steps) on 16 vCPUs, summing to 2.5 min.", "r²SCAN single point, 4 runs: from 17 s (16 atoms, 784 k-points) to 72 s (32 atoms, 98 k-points, cell with vacuum) on 16 vCPUs (Intel Xeon), summing to 3.5 min.", "r²SCAN single point, 2 runs (8 atoms): 24 s (1,568 k-points) and 33 s (1,540 k-points) on 4 vCPUs (AMD EPYC).", "Together these used 3.5 vCPU-hours.", "These runs were for 3 cuts of its faces together."]}}